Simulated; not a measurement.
{"formula": "Rb2TcBr2Cl4", "space_group": "I4/mmm", "property": "band gap", "method": {"name": "HSE06, without phonons or spin–orbit coupling", "program": "dft", "known_error": "In our one test on a magnet of a 4d or 5d metal HSE06's gap was about 2 eV wider than the measured one, and in 44 magnetic insulators of 3d metals it missed by 0.7 eV on average."}, "notes": ["Whether the gap is direct is judged in the zone of the magnetic cell, which is twice as large as the crystal's primitive cell and folds its bands.", "Excitations within a partly filled d shell can absorb light far below this gap.", "The remaining notes are on the crystal's structure and ground state.", "r²SCAN+rVV10 can choose the wrong magnetic order, or give one to a crystal that really has none."], "values": {"band_gap_eV": 3.09, "gap_type": "direct", "least_direct_gap_eV": 3.09}, "structure": {"cell": {"a": 7.131, "c": 10.01}, "sites": [["Rb", "4d", 0, 0.5, 0.25], ["Tc", "2a", 0, 0, 0], ["Br", "4e", 0, 0, 0.2514], ["Cl", "8h", 0.2343, 0.2343, 0]], "relaxed_in": "r²SCAN+rVV10", "starting_structure": "a calculated one from the Alexandria database"}, "ground_state": {"method": "r²SCAN+rVV10", "program": "dft", "energy_above_hull_meV_per_atom": 4, "band_gap_eV": 2.04, "magnetic_order": "antiferromagnetic"}, "run_times": {"this_property": ["HSE06 single point with band energies (18 atoms, 18 k-points, bands at 7 k-points, spin-polarised): 42 s on 16 vCPUs (Intel Xeon)."]}}